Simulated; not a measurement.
{"formula": "Mn3WO6", "space_group": "R-3", "property": "band gap", "method": {"name": "HSE06, without phonons or spin–orbit coupling, but for the values that name the coupling", "program": "dft", "known_error": "In our tests on 44 magnetic insulators of 3d metals, HSE06 missed the measured gap, mostly an edge of absorption, by 0.7 eV on average, and was usually too wide."}, "notes": ["The least direct gap is taken within one spin.", "HSE06's band edges were sought on its k-mesh, at points where the ground state's bands lie at or near their edges, and where its own levels pointed to a narrower gap. So a place that symmetry doesn't fix is usually taken from those bands, and is only rough.", "Excitations within a partly filled d shell can absorb light far below this gap.", "That is with the moments along c, and is only an estimate, since a magnet's band edges may be other states in the two methods.", "Coordinates of k are in the reciprocal axes of the conventional cell.", "The remaining notes are on the crystal's structure and ground state.", "r²SCAN+U can choose the wrong magnetic order, or give one to a crystal that really has none."], "caution": "The crystal's structure or ground state is in some doubt; see the notes after the results.", "values": {"band_gap_eV": 2.7, "gap_type": "between opposite spins", "valence_top_at": "near k = (0.17, 0, 0.17)", "conduction_bottom_at": "zone-boundary point k = (0.5, 0.5, 0)", "least_direct_gap_eV": 2.86, "least_direct_gap_at": "Γ", "band_gap_with_spin_orbit_eV": 2.63, "sizes_of_the_largest_moments_within_atomic_spheres_μB": {"Mn": 4.16}}, "measured": ["Measured on Mn3WO6 (Ni3TeO6-type, R3): ordered moment 4.2 μB (for Mn, 5 K, neutron powder diffraction).", "Measured on Mn3WO6 (Ni3TeO6-type, R3): ordered moment 4.4 μB (for Mn, 5 K, neutron powder diffraction)."], "structure": {"cell": {"a": 8.89, "c": 10.474}, "sites": [["Mn", "18f", 0.039, 0.2684, 0.2103], ["W", "3a", 0, 0, 0], ["W", "3b", 0, 0, 0.5], ["O", "18f", 0.0195, 0.1817, 0.8893], ["O", "18f", 0.0256, 0.1929, 0.3996]], "relaxed_in": "r²SCAN+U (U = 1.7 eV on Mn and 3 eV on W)", "starting_structure": "a measured one from the Crystallography Open Database"}, "ground_state": {"method": "r²SCAN+U", "program": "dft", "energy_above_hull_meV_per_atom": 14, "band_gap_eV": 1.85, "band_gap_with_spin_orbit_eV": 1.78, "magnetic_order": "ferrimagnetic", "kind_of_order_is_decided_in_this_method": false}, "notes_on_the_results": {"notes": ["The valence top is in the majority spin, and the conduction bottom in the other.", "The gap with spin–orbit coupling is HSE06's, less the 0.07 eV that the coupling takes from the gap in r²SCAN+U on this structure.", "The remaining notes are on the crystal's structure and ground state.", "The magnetic order is undecided, since the lowest states are too close to rank with confidence.", "The gap depends on the order: in r²SCAN+U and on the same k-points, another state, with opposed spins and no net moment, has a gap that is 0.32 eV wider."]}, "run_times": {"this_property": ["HSE06 single point with band energies (20 atoms, 36 k-points, bands at 5 k-points, spin-polarised): 5.5 min on 16 vCPUs (AMD EPYC)."]}}